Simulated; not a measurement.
{"formula": "Zr4CON2", "space_group": "P2/m", "property": "plasma frequency and Fermi velocity", "method": {"name": "r²SCAN", "program": "The DFT code and BoltzTraP2 26.3.1", "known_error": "In our tests on 28 metals, its plasma frequencies missed the measured ones by 13% in the median and were mostly too high, most of all in the magnets Fe and FeSn, at 1.7 and 2.6 times the measured."}, "notes": ["BoltzTraP2 interpolated the bands from 4054 irreducible k-points. The sums over the Fermi surface are at 300 K, without spin–orbit coupling. The plasma frequency is Drude's, unscreened. All electrons are taken to have one mean free path λ, which isn't calculated. Correlations that make electrons heavier are left out."], "structure": {"cell": {"a": 5.642, "b": 3.266, "c": 5.681, "beta": 109.38}, "sites": [["Zr", "2m", 0.2624, 0, 0.767], ["Zr", "2n", 0.2527, 0.5, 0.2408], ["C", "1a", 0, 0, 0], ["O", "1f", 0, 0.5, 0.5], ["N", "1e", 0.5, 0.5, 0], ["N", "1g", 0.5, 0, 0.5]], "relaxed_in": "r²SCAN", "starting_structure": "a calculated one from the Alexandria database"}, "values": {"plasma_frequency_eV": 5.48, "rms_fermi_velocity_1e5_m_per_s": 7.1, "resistivity_times_mean_free_path_1e-16_ohm_m2": 12.3, "lowest_plasma_frequency_eV": 4.08, "highest_plasma_frequency_eV": 6.41, "resistivity_times_mean_free_path_along_best_axis_1e-16_ohm_m2": 9.38, "resistivity_times_mean_free_path_along_worst_axis_1e-16_ohm_m2": 20.3}, "ground_state": {"method": "r²SCAN", "program": "dft", "energy_above_hull_meV_per_atom": 48, "magnetic_order": "none"}, "notes_on_the_results": {"notes": ["The plasma frequency is 6.41 eV along b, 5.68 at 10° from a and 4.08 at 10° from the normal to the ab plane, with a root mean square of 5.48. On their own k-mesh, these sums have 0.28 states per eV and atom at the Fermi level.", "The resistivity times λ is 9.38 × 10⁻¹⁶ Ω m² along b, 11.4 at 11° from a and 20.3 at 11° from the normal to the ab plane, with a harmonic mean of 12.3."]}, "run_times": {"this_property": ["r²SCAN single point with band energies, 8 runs (8 atoms, 420 k-points): from 6 s (bands at 200 k-points) to 17 s (bands at 2,027 k-points) on 16 vCPUs (AMD EPYC), summing to 82 s.", "BoltzTraP2, band interpolation and Boltzmann transport, 3 runs (8 atoms): from 8 s (4 bands, 200 irreducible k-points) to 19 s (5 bands, 1,456 irreducible k-points) on 4 vCPUs (AMD EPYC), summing to 37 s.", "BoltzTraP2, band interpolation and Boltzmann transport (8 atoms, 5 bands, 4,054 irreducible k-points): 40 s on 32 vCPUs (Intel Xeon).", "Together these used 46 vCPU-minutes."]}}